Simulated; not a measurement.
{"formula": "Cu2CdSiS4", "space_group": "Pmn2_1", "property": "point defect", "of": {"defect": "In on Cd's site"}, "method": {"name": "HSE06 supercell at one k-point, with the atoms held where r²SCAN left them after a search in PBEsol, and corrected for its size", "program": "VASP 6.6.1, with our DFT code for the band gap and the permittivities, and pydefect 0.10.1 for the correction", "known_error": "Twenty donors' levels were 0.13 eV from measured ones on average, but the eight deeper than 0.1 eV were 0.3 off and the worst 1.2."}, "notes": ["Charges from +1 to −1 were calculated, in a supercell of 64 atoms whose images lie 11.8 Å apart. There, at one mean-value k-point, away from Γ, VASP relaxed nine defect structures with PBEsol, and then, with r²SCAN, the best at each charge that the defect held. A relaxation stops, often at its first step in the second functional, once it is predicted to gain under 4 meV more in the first or 8 meV in the second, and that gain is counted. One that runs out of steps may have up to 50 meV left. The size correction (after Kumagai and Oba) uses a static permittivity of 8.5 to 9.7 by axis.", "Only the nearest neighbours are listed, so longer bonds may be left out.", "The remaining notes are on the crystal's structure and ground state.", "r²SCAN puts Cu's and Ag's filled d levels too high, so such a compound's gap is typically 0.6 to 1.1 eV too narrow, and can close."], "caution": "Some of these results are doubtful; see the notes after them.", "structure": {"cell": {"a": 7.611, "b": 6.44, "c": 6.239}, "sites": [["Cu", "4b", 0.2484, 0.1752, 0], ["Cd", "2a", 0, 0.3468, 0.4969], ["Si", "2a", 0, 0.6809, 0.9934], ["S", "2a", 0, 0.359, 0.9042], ["S", "2a", 0, 0.7086, 0.3361], ["S", "4b", 0.2238, 0.8405, 0.8653]], "relaxed_in": "r²SCAN", "starting_structure": "a calculated one from the Materials Project"}, "values": {"host_band_gap_eV": 2.33, "stable_charges": [1, 0, -1], "transition_levels": [{"charges": "+1/0", "above_valence_band_eV": 1.62, "below_conduction_band_eV": 0.72}, {"charges": "0/-1", "above_valence_band_eV": 1.72, "below_conduction_band_eV": 0.61}]}, "ground_state": {"method": "r²SCAN", "program": "our DFT code", "energy_above_hull_meV_per_atom": 0, "magnetic_order": "none"}, "notes_on_the_results": {"notes": ["VASP then ran HSE06 on four of the defect's structures and on the perfect cell, with the atoms held. Those are the states that were stable in r²SCAN or might become so, and the hybrid hasn't tested any other charge. The valence-band top is the perfect cell's highest level, moved by r²SCAN's step from its k-point to the true top, and the gap of 2.3 eV is HSE06's by our DFT code.", "As the Fermi level rises through the gap, the defect's charge goes from +1 to 0, then −1. (+1/0) lies 1.62 eV above the valence-band top and 0.72 eV below the conduction-band bottom. (0/−1) lies 1.72 eV above the valence-band top and 0.61 eV below the conduction-band bottom.", "Counting from the valence-band top, the study from r²SCAN's energies, in the same gap, has (+1/0) at 1.42 eV; (0/−1) unsettled at 1.97 eV. That study's energy at a charge of 0 isn't plain r²SCAN's, whose self-interaction tends to spread a carrier. The trapped electron's energy is taken from its orbital, as calculated in the same structure without that carrier. Not all of that study's levels are settled.", "At a charge of +1, it has 4 S at 2.50 to 2.53 Å, where Cd had 4 S at 2.55 Å. At a charge of 0, with one unpaired electron and 45% of the atoms' spin on one In, it has 4 S at 2.66 Å, where Cd had 4 S at 2.55 Å. At a charge of −1, it has 4 S at 2.82 to 2.90 Å, where Cd had 4 S at 2.55 Å, and lies 0.3 Å off the site.", "With self-interaction taken out, the study in r²SCAN traps an electron 0.92 eV from the conduction-band bottom, at a charge of 0. Methods can differ by half an eV or more on such a carrier, even on one structure.", "The charge 0 is stable by only 0.05 eV, which is within this method's error, so it may not be stable at all."]}, "run_times": {"this_property": ["Our DFT code, r²SCAN single point (16 atoms, 36 k-points): 34 s on 4 vCPUs (Intel Xeon).", "Our DFT code, HSE06 single point with band energies (16 atoms, 54 k-points, bands at 1 k-point): 2.4 min on 16 vCPUs (Intel Xeon).", "Our DFT code, r²SCAN single point with band energies (16 atoms, 64 k-points, bands at 4 k-points): 17 s on 4 vCPUs (AMD EPYC).", "Our DFT code, r²SCAN DFPT Γ-point phonons, permittivity and Born charges with their ground state (16 atoms, 72 k-points, 72-point k-mesh for the density and further k-points of its own for the field's response): 86 s on 16 vCPUs (AMD EPYC).", "pydefect, finite-size charge corrections, 17 runs: 2 to 3 s each on 4 vCPUs (AMD EPYC), summing to 46 s.", "Its runs, timed or not, include those on the perfect crystal, and the semilocal search for the defect's structures."]}}